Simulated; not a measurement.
{"material": "amorphous Al₆₅Hf₁₉Ti₁₆ oxide", "nominal_atomic_percent": {"Al": 24.3, "Hf": 7.1, "O": 62.62, "Ti": 5.98}, "how_its_cells_were_made": "The learned potential PET-MAD-S 1.6 cooled 6 melts of about 99 atoms (starting temperature 3000 to 3600 K) at 65 to 79 K/ps, with its pressure corrected to DFT's, to 45% of their starting temperature, and then to 300 K in a few ps. VASP, in r²SCAN+rVV10 without spin, then relaxed each glass's atoms and volume at 0 K. Springs kept the hot anions from pairing. So fast a quench leaves more disorder than a real glass has, and the composition may really crystallise or unmix.", "cell": "Number 4 of 6. One cell's values scatter about the glass's.", "atoms_in_the_cell": {"Al": 24, "Hf": 7, "O": 62, "Ti": 6}, "structure": {"method": "A learned potential's quench, last relaxed in r²SCAN+rVV10 by our DFT code.", "cubic_cell_side_angstrom": 10.196, "positions_angstrom": {"Al": [[4.72, 3.0, 7.95], [7.07, 7.49, 7.14], [5.1, 9.48, 8.3], [4.14, 8.06, 3.3], [3.53, 10.04, 5.53], [6.11, 8.24, 1.09], [6.52, 1.15, 10.09], [6.88, 4.56, 7.06], [7.34, 1.69, 7.16], [4.58, 7.02, 5.94], [10.1, 0.41, 5.83], [1.19, 7.71, 5.24], [8.0, 6.56, 9.39], [5.01, 0.47, 2.73], [6.6, 3.23, 1.91], [9.47, 8.53, 0.83], [0.16, 5.71, 0.17], [10.0, 3.73, 2.61], [8.42, 3.34, 9.38], [1.22, 6.53, 2.6], [5.3, 5.3, 10.0], [8.19, 1.13, 2.69], [8.83, 9.75, 8.56], [4.9, 2.61, 4.83]], "Hf": [[1.46, 3.03, 8.44], [1.35, 9.82, 3.18], [3.18, 3.66, 1.96], [1.88, 9.56, 7.99], [1.89, 2.79, 5.36], [8.61, 7.98, 3.55], [6.64, 9.82, 5.21]], "O": [[3.44, 3.31, 3.96], [1.58, 6.92, 0.83], [7.82, 8.34, 8.48], [3.71, 10.02, 7.33], [10.14, 5.32, 1.9], [7.51, 7.99, 5.48], [5.94, 9.6, 10.03], [7.5, 6.31, 3.23], [7.82, 1.01, 8.82], [5.15, 4.25, 1.27], [1.16, 5.0, 9.08], [1.13, 2.78, 1.88], [8.04, 4.82, 5.45], [3.13, 3.41, 7.35], [9.83, 9.89, 10.01], [2.23, 7.8, 3.62], [6.44, 6.66, 0.12], [3.55, 1.59, 5.58], [1.75, 1.05, 9.18], [3.45, 9.35, 9.59], [10.0, 2.58, 9.69], [4.25, 7.66, 1.45], [0.1, 6.5, 4.2], [1.87, 7.64, 8.52], [4.82, 6.56, 4.07], [9.54, 7.21, 9.93], [0.91, 4.32, 6.65], [7.1, 2.86, 0.21], [3.4, 9.99, 3.53], [0.12, 8.22, 2.32], [0.3, 6.75, 6.59], [7.69, 5.99, 7.75], [1.99, 9.2, 5.9], [0.94, 1.17, 4.45], [6.59, 1.21, 1.83], [5.76, 5.64, 6.09], [8.34, 0.94, 5.9], [4.72, 8.73, 5.18], [7.89, 8.42, 1.57], [6.22, 0.19, 7.07], [10.08, 9.67, 7.37], [10.12, 9.02, 4.71], [3.78, 6.0, 9.5], [5.65, 9.01, 2.75], [1.96, 0.25, 1.32], [6.03, 3.68, 3.67], [5.35, 7.82, 7.48], [5.66, 1.12, 4.24], [2.47, 5.29, 2.52], [7.97, 9.93, 3.7], [5.67, 4.36, 8.54], [9.77, 0.63, 2.13], [5.84, 2.85, 6.47], [8.39, 2.92, 2.57], [0.94, 1.73, 6.85], [2.86, 6.57, 6.17], [8.73, 4.96, 9.9], [8.03, 3.27, 7.67], [2.87, 2.93, 10.09], [0.31, 3.85, 4.3], [4.14, 1.57, 1.65], [4.98, 1.59, 9.1]], "Ti": [[3.08, 7.47, 0.03], [0.54, 1.3, 0.71], [3.41, 1.07, 0.04], [1.71, 6.07, 7.54], [9.81, 5.13, 5.48], [6.34, 5.45, 4.24]]}}, "density": {"method": "The volume that VASP's r²SCAN+rVV10 gave after the learned potential's quench.", "known_error": "It was 4% from the measured density (root mean square) in 45 oxide glasses and dense films.", "g_per_cm3": 4.98}, "thermal_conductivity": {"method": "Calculated by the harmonic theory of Allen and Feldman, in r²SCAN+rVV10 without spin, by our plane-wave PAW DFT code. That relaxed the cell's atoms again at its volume, to 0.003 eV/Å, and found its force constants by perturbation theory, at 500 eV and Γ. They were interpolated to 4×4×4 wavevectors, with the long-ranged forces of the Born charges. A mode's diffusivity sums its couplings to the others by the heat flux, and we gave that sum's delta function a Gaussian's standard deviation of 1.4 meV, which is four spacings of the lower half of the modes. The modes have Bose–Einstein statistics, and the structure is frozen at every temperature. Anharmonicity, the long free paths of sound waves, any electrons' heat and a film's interfaces are left out.", "known_error": "It usually reads low, and it failed its check on films. For about 55 bulk oxide glasses at room temperature, it gave a median 0.8 of the measured value, and 0.65 to 1.1 for eight in ten. About a quarter of those were measured as diffusivities, which we multiplied by our own heat capacities. For 19 oxide and nitride films the median was 0.8 too, but that range was 0.5 to 1.6, and it predicted the changes between one laboratory's films no better than assuming none. In–Zn and In–Ga–Zn oxides read 0.45 to 0.75, and no oxide of Hf or Zr could be checked. Other temperatures are nearly unchecked, and the cold values can be much lower still, as Si₃N₄'s was at 100 K.", "at_300_k_w_per_m_k": 1.17, "along_x_y_and_z_at_300_k_w_per_m_k": [1.11, 1.23, 1.18], "by_temperature_w_per_m_k": {"100 K": 0.421, "150 K": 0.684, "200 K": 0.895, "250 K": 1.05, "300 K": 1.17, "400 K": 1.32, "500 K": 1.41, "600 K": 1.46}}, "dielectric_response": {"method": "Perturbation theory in r²SCAN+rVV10 by our DFT code, on a shifted 2×2×2 mesh, with the ions' part from the harmonic modes at Γ. One soft mode can dominate that part in a cell.", "known_error": "These weren't themselves checked against measurements. In 356 oxide cells both constants were a median 2% above those of a method in VASP, whose static constant erred by about 25% against measured oxides. That one was 1.6 to 1.8 times too high for five of nine films with much La or Zr, and only 0.4 to 0.6 of the four highest measured constants, those of Nb₂O₅, SrTa₂O₆, LaLuO₃ and a bismuth borate.", "electronic_dielectric_constant": 3.68, "static_dielectric_constant": 13.5, "mean_born_charges_e": {"Al": 3.0, "Hf": 4.72, "O": -2.12, "Ti": 4.39}}, "run_times": ["r²SCAN+rVV10 relaxation, perturbation theory with a field and Allen–Feldman sums in our DFT code (99 atoms): 389 s on 16 vCPUs (AMD EPYC)."]}